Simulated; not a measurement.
{"formula": "PbGeTe2", "space_group": "R-3m", "property": "Bader charges", "method": {"name": "r²SCAN+rVV10, with Bader's analysis of the density", "program": "our DFT code", "known_error": "In our tests on over 100 crystals, our DFT code's and VASP's mean charges of an element differed by 0.01 e in the median, and by about 0.3 e at most, in perchlorates, where our DFT code's match a calculation with all the electrons."}, "notes": ["A Bader charge is not an oxidation state: in a salt it's usually smaller, and in an alloy it also counts how the atoms share the space.", "Our own script averages the atoms' charges, and gives any maximum of the density on a bond between two like atoms of a non-metal or metalloid to those atoms.", "The values leave out spin–orbit coupling.", "The remaining notes are on the crystal's structure and ground state.", "The ground state's two gaps alone don't show whether spin–orbit coupling has inverted the bands.", "Without spin–orbit coupling, the gap in r²SCAN+rVV10 of a compound of Pb, Bi or Po can be far wider than the real one, as it is in PbTe and Bi₂Te₃.", "With spin–orbit coupling a gap in r²SCAN+rVV10 is usually too narrow, unless the bands are inverted, so it needn't be nearer the real one than the gap without."], "values": {"mean_charges_e": {"Pb": 0.71, "Ge": 0.49, "Te": -0.6}, "mean_basin_volumes_Å3": {"Pb": 27.4, "Ge": 20.5, "Te": 36.2}}, "structure": {"cell": {"a": 4.377, "c": 21.758}, "sites": [["Pb", "3a", 0, 0, 0], ["Ge", "3b", 0, 0, 0.5], ["Te", "6c", 0, 0, 0.2415]], "relaxed_in": "r²SCAN+rVV10", "starting_structure": "a calculated one from the Alexandria database"}, "ground_state": {"method": "r²SCAN+rVV10", "program": "our DFT code", "energy_above_hull_meV_per_atom": 50, "magnetic_order": "none"}, "run_times": {"this_property": ["Our DFT code, r²SCAN+rVV10 single point with Bader charges (4 atoms, 392 k-points): 17 s on 4 vCPUs (Intel Xeon)."]}}